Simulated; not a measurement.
{"formula": "FeAlO3", "space_group": "R-3", "property": "magnetic ground state among collinear orders", "method": {"name": "r²SCAN+U (U = 2.5 eV on Fe)", "program": "dft", "known_error": "On oxides and halides with a U in our tests, it told rightly whether a magnet has a net moment or is an antiferromagnet in 158 of 184, missed measured ordered moments by 0.3 μB on average, and gave an order to 10 of 11 that really have none. Its competing phases and elements may have used any of our builds. Put on one zero, their energies agreed within 0.13 meV per atom in nine of ten, but about one magnetic run in fifty ended in another state."}, "notes": ["The moments are spins alone, and a site's is that within a sphere whose radius is about 0.4 of its atom's shortest bond.", "In our tests on oxides, the gap in r²SCAN with a U missed measured ones by 0.5 eV on average, and was about as often too wide as too narrow."], "caution": "Some of these results are doubtful; see the notes after them.", "values": {"magnetic_order": "antiferromagnetic", "kind_of_order_is_decided_in_this_method": true, "net_moment_μB_per_formula_unit": 0.0, "site_moments_μB": {"Fe": [3.95, -3.95], "O": [0.19, -0.19]}, "list_of_orders": [{"order": "the ground state's order (spins opposed in none of the Fe–Fe pairs at 2.92 Å and all at 3.78 Å)", "energy_meV_per_magnetic_atom": -13.3}, {"order": "spins opposed in 1/3 of the Fe–Fe pairs at 2.92 Å and none at 3.78 Å", "energy_meV_per_magnetic_atom": -1.2}, {"order": "parallel spins", "energy_meV_per_magnetic_atom": 0}, {"order": "spins opposed in 1/3 of the Fe–Fe pairs at 2.92 Å and all at 3.78 Å", "energy_meV_per_magnetic_atom": 1.2}, {"order": "spins opposed in all of the Fe–Fe pairs at 2.92 Å and all at 3.78 Å", "energy_meV_per_magnetic_atom": 6.0}]}, "measured": ["Measured on FeAlO3 (orthorhombic, Pna21): saturation moment per atom 0.08 μB (powder, approximate, spontaneous magnetization per Fe)."], "structure": {"cell": {"a": 4.913, "c": 13.465}, "sites": [["Fe", "6c", 0, 0, 0.1404], ["Al", "6c", 0, 0, 0.3476], ["O", "18f", 0.0149, 0.3127, 0.2543]], "relaxed_in": "r²SCAN+U (U = 2.5 eV on Fe)", "starting_structure": "a calculated one from the Materials Project"}, "ground_state": {"method": "r²SCAN+U", "program": "dft", "energy_above_hull_meV_per_atom": 38}, "notes_on_the_results": {"notes": ["By their coarse meshes of k-points, the list's energies can be several meV off.", "Another structure of this formula, one from the Materials Project in space group Pna2_1, lies 17 meV per atom below the crystal.", "Spins are parallel out to 2.92 Å, and opposed in all of the Fe–Fe pairs at 3.78 Å and in none at 4.91 Å.", "This is the lowest state found from nine collinear starts. The list's distances and energies, per Fe, are from rougher runs with fewer k-points, on the structure relaxed from parallel spins. With the full k-points, and relaxed only where that promised a gain, this state lies 13.3 meV per Fe below parallel spins. Relaxing this order promised next to no gain, so its structure is the one to which the parallel start relaxed. The list leaves out further states, from +5.9 up."]}}